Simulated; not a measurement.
{"formula": "AuBrF6", "space_group": "P2_1", "property": "large polarons", "method": {"name": "r²SCAN+rVV10, by Fröhlich's model and Feynman's solution of it, from the band masses, the Born charges and the vibrations at Γ, with the response to a field in r²SCAN", "program": "dft", "known_error": "In our tests on six simple semiconductors and halides, the electrons' coupling lay within 20% of the value that follows from measurements in five (listed by Devreese, arXiv:cond-mat/0004497) and was half of it in CuCl (whose measured phonon we took from memory), and holes, edges of d or f bands and compounds of Pb, Bi or Po weren't tested."}, "notes": ["Spin–orbit coupling is left out. Where an edge is made of the levels of Au or Br, other than s levels, it can change that carrier's mass severalfold, and the other values change with the mass.", "Masses are in electron masses, at the polar phonons' energy from each band edge, and α is the Fröhlich coupling. The model leaves out short-range forces, which can trap a carrier whatever its α.", "Here k is in the reciprocal vectors of the cell that is given.", "The remaining notes are on the crystal's structure and ground state.", "In our tests on compounds of Rh, Ir, Pd, Pt or Au with oxygen or a halogen, the gap in r²SCAN+rVV10 was typically 30 to 50% narrower than HSE06's, which may itself be too wide."], "caution": "Some of these results are doubtful; see the notes after them.", "structure": {"cell": {"a": 5.158, "b": 5.658, "c": 8.436, "beta": 99.61}, "sites": [["Au", "2a", 0.2521, 0, 0.4056], ["Br", "2a", 0.0317, 0.9854, 0.8312], ["F", "2a", 0.1743, 0.8181, 0.2033], ["F", "2a", 0.1994, 0.7143, 0.871], ["F", "2a", 0.2069, 0.7257, 0.5302], ["F", "2a", 0.3013, 0.2798, 0.2745], ["F", "2a", 0.3076, 0.1446, 0.9267], ["F", "2a", 0.3293, 0.1866, 0.596]], "relaxed_in": "r²SCAN+rVV10", "starting_structure": "a calculated one from the Materials Project"}, "values": {"electron_frohlich_coupling": 6.77, "electron_polaron_binding_meV": null, "electron_polaron_mass_m_e": null, "hole_frohlich_coupling": 5.85, "hole_polaron_binding_meV": null, "hole_polaron_mass_m_e": null, "mean_longitudinal_polar_phonon_meV": 38}, "ground_state": {"method": "r²SCAN+rVV10", "program": "dft", "energy_above_hull_meV_per_atom": 0, "magnetic_order": "none"}, "notes_on_the_results": {"notes": ["ε∞ is 2.83 and ε₀ is 4.58, and 1/ε∞ − 1/ε₀, as a mean over directions, is 0.132. The longitudinal polar modes that screen most lie between 9 and 81 meV. One mean stands for them only roughly.", "Electrons, at the zone-boundary point k = (0, 0, 0.5): the conductivity mass is 5.7, and α uses ⟨√m⟩² = 5.9. Summed over the polar modes, α is 6.77, and with a mean phonon of 37 meV the length √(ħ/2mω) is 4.2 Å. The polaron is bound by 288 meV, and its mass is 72. The polaron's binding and mass count as no value, since so strongly coupled a carrier may well trap itself and hop, which a large polaron's model doesn't describe.", "Holes, at a point near k = (0.18, 0.01, −0.54): the conductivity mass is 4.2, and α uses ⟨√m⟩² = 4.4. Summed over the polar modes, α is 5.85, and with a mean phonon of 37 meV the length √(ħ/2mω) is 4.8 Å. The polaron is bound by 243 meV, and its mass is 28. The polaron's binding and mass count as no value, since so strongly coupled a carrier may well trap itself and hop, which a large polaron's model doesn't describe."]}, "run_times": {"this_property": ["r²SCAN+rVV10 finite-difference Γ-point phonons with their ground state (16 atoms, 72 k-points): 7.6 min on 16 vCPUs (Intel Xeon).", "r²SCAN DFPT permittivity and Born charges with their ground state (16 atoms, 72 k-points, further k-points of its own for the field's response): 23 s on 16 vCPUs (AMD EPYC).", "r²SCAN+rVV10 single point with band energies, 2 runs (16 atoms, 40 k-points): 32 s (bands at 105 k-points) and 39 s (bands at 393 k-points) on 16 vCPUs (Intel Xeon).", "r²SCAN+rVV10 single point with band energies (16 atoms, 40 k-points, bands at 1 k-point): 16 s on 4 vCPUs (Intel Xeon).", "Together these used 2.5 vCPU-hours."]}}